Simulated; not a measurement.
{"formula": "YMgAg2", "space_group": "Fm-3m", "property": "optical response and colour of a metal", "method": {"name": "r²SCAN", "program": "dft", "known_error": "In our tests on 21 metals, its reflectance near 633 nm missed the measured one by 4 percentage points in the median, but by 19 to 28 in copper, TiN and AuAl₂, and in an earlier test by 38 in VN."}, "notes": ["The spectrum is that of independent particles, without local fields or spin–orbit coupling. The free electrons' damping isn't calculated, but taken as 0.1 eV. The transitions between bands are smeared by 0.1 eV, and their lifetimes, which would smooth peaks and dips, are left out.", "A reflectance is a flat surface's at normal incidence, and the colour is that of its mirror reflection in daylight. They and ε are means over polarisations. The film is free-standing and has that mean ε, and the sunlight is AM1.5G. The sphere is far smaller than the wavelength, and a value for a range is a mean over photon energy. The dip is the lowest clear local minimum from 390 to 750 nm, and its place is only rough.", "r²SCAN puts the filled d bands of Ag too high, so any transitions from them begin too low, in a true metal by some tenths of an eV.", "The lowest plasmon is taken as the first energy at which ε₁ rises through zero with an ε₂ under 2, or under 5 if that zero is sharp. The strongest peak of energy loss can lie far higher. Over 8 eV ε₁ often grazes zero, so the plasmon can be many eV wide, and another zero could have counted. Its energy hasn't been tested against measurement."], "values": {"unscreened_plasma_energy_of_free_electrons_eV": 5.4, "lowest_plasmon_eV": 11.61, "interband_onset_eV": null, "reflectance_percent": {"450 nm": 41, "550 nm": 49, "633 nm": 71, "650 nm": 73}, "permittivity_at_633_nm": {"ε1": -8.1, "ε2": 5.3}, "dip_in_reflectance": {"wavelength_nm": 420, "reflectance_percent": 36}, "interband_ε2": {"0.5 eV": 77, "0.75 eV": 37, "1 eV": 18, "1.25 eV": 11, "1.5 eV": 9.2, "2 eV": 4.7, "3 eV": 6.9, "5 eV": 6.9}, "plasmonic_quality_−ε1/ε2_at_633_nm": 1.5, "colour_CIELAB": {"L*": 77, "a*": 14, "b*": 15, "C*": 21}, "sunlight_absorbed_by_an_opaque_piece_percent": 31, "daylight_through_a_10_nm_film_percent": 57, "absorption_of_a_small_sphere_in_water_um2_per_um3": {"400 to 700 nm": 35, "700 to 1350 nm": 4.4}, "mean_interband_ε2_from_800_to_2500_nm": 25}, "structure": {"cell": {"a": 6.964}, "sites": [["Y", "4a", 0, 0, 0], ["Mg", "4b", 0.5, 0.5, 0.5], ["Ag", "8c", 0.25, 0.25, 0.25]], "relaxed_in": "r²SCAN", "starting_structure": "a calculated one from the Materials Project"}, "ground_state": {"method": "r²SCAN", "program": "dft", "energy_above_hull_meV_per_atom": 0, "magnetic_order": "none"}, "notes_on_the_results": {"notes": ["The mean ε₁ first rises through zero at 2.95 eV, but with an ε₂ of 6.7 that is too damped to count as a plasmon. The lowest zero that is sharp, or has little loss, is the plasmon at 11.61 eV.", "Up to 8 eV, the mean ε₂ of the transitions between bands has local peaks of 7.3 at 3.2 eV and 7.9 at 5.2 eV. It is already over 1 at 0.3 eV, the lowest energy that is looked at, so no onset is given. A clear window, in which it stays under 1 just above the plasmon, is looked for only where the plasmon lies under 5 eV.", "Between 0.5 and 5 eV, a small sphere of it in water absorbs with its most prominent peak at 2.22 eV, where its cross-section for each volume is 49 μm² per μm³ and ε is −3.5 + 4.8i. The sphere's plasmon needs ε₁ near −3.5 and a small ε₂."]}, "run_times": {"this_property": ["r²SCAN single point with independent-particle optics (4 atoms, 9×9×9 k-mesh, 30 empty bands, k·p interpolation between the k-points): 95 s on 4 vCPUs (AMD EPYC)."]}}